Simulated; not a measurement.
{"material": "amorphous Zr₅₂Ta₃₈Al₁₀ oxide", "family": "amorphous high-κ oxides", "design": {"base": "Zr", "second": "Ta", "second_percent": 38, "third": "Al", "third_percent": 10, "fourth": null, "fourth_percent": 0, "nitrogen": 0}, "nominal_atomic_percent": {"Al": 3.18, "O": 68.15, "Ta": 12.1, "Zr": 16.56}, "method": "One cell of this glass, which learned potentials quenched from the melt and DFT then relaxed. One cell's values scatter about the glass's. Springs kept the hot anions from pairing. So fast a quench leaves more disorder than a real glass has, and the composition may really crystallise or unmix. VASP then calculated the cells in r²SCAN+rVV10 at one k-point, without spin. A cell counts as relaxed if no force is over 0.15 eV/Å. A learned potential proposes how the ions follow a strain or a field, and directions in which it slides are pinned. That can leave one cell's modulus a fifth too high. The moduli are Voigt's averages, an upper bound. Neighbours are counted within 1.32 times the cation's usual distance to its three nearest anions, and their means are over the cations. The mean bond length averages each kind of bond's median. The formation energy is from the elements' crystals and molecules, whose runs had their own cutoff and k-meshes, with no correction. The electrons' responses are plain r²SCAN's. The spectrum is of independent electrons on a finer mesh, with the empty bands raised by HSE06's shift. Tauc's line is fitted where α is 30,000 to 200,000 per cm, and no gap is given where it ends well below the cells' lowest transitions. The index is at 633 nm, from ε∞ in a finite field, with that spectrum's dispersion.", "check_against_measurements": {"summary": "Against measurements on dense films and bulk glasses of oxides and oxynitrides, this method's mean error, and its root-mean-square error in a change, were: density 1% low and 5% (45 cases); Young's modulus 18% low and 21% (29 cases); index 1% high and 3% (34 cases); dielectric constant κ 3% low and 37% (76 cases); Tauc gap 13% low and 23% (31 cases, and 1 with no value). Over amorphous materials of all sorts, they were 1% high and 2% for 50 bond lengths, and 1% high and 13% for 53 coordination numbers. No formation energy or thermal conductivity was compared.", "properties": {"density": {"bar": "met", "least_change_taken_as_resolved": "12%"}, "Young's modulus": {"bar": "missed, with an error in a change of 21% (23% among films), against a bar of 11% and 64% for predicting no change", "least_change_taken_as_resolved": "26%"}, "refractive index": {"bar": "missed, with an error in a change of 4.1% among films, against a bar of 3.5% and 19% for predicting no change", "least_change_taken_as_resolved": "7%"}, "dielectric constant κ": {"bar": "missed, with an error in a change of 37% (45% among films), against a bar of 15% and 90% for predicting no change", "least_change_taken_as_resolved": "57%"}, "Tauc gap": {"bar": "missed, with an error in a change of 23%, against a bar of 9% and 39% for predicting no change", "least_change_taken_as_resolved": "26%"}, "mean bond length": {"bar": "missed, with an error in a change of 2.7% among films, against a bar of 2% and 22% for predicting no change", "least_change_taken_as_resolved": "4%"}, "mean coordination number": {"bar": "missed, with an error in a change of 13% (15% among films), against a bar of 10% and 69% for predicting no change", "least_change_taken_as_resolved": "17%"}}}, "known_limit": "In the comparison with measurements, five of nine films with much La or Zr had a calculated κ of 1.6 to 1.8 times the measured one, though two of LaLuO₃ had a third too little. So a rise in κ that comes from adding either may not be real.", "atoms_in_the_cell": {"Al": 3, "O": 71, "Ta": 13, "Zr": 17}, "density_g_per_cm3": 6.415, "youngs_modulus_gpa": 128.873, "mean_coordination": 6.152, "mean_bond_length_angstrom": 2.048, "formation_energy_ev_per_atom": -3.354, "static_dielectric_constant": 18.413, "refractive_index": 2.121, "tauc_gap_ev": 4.807, "bulk_modulus_gpa": 100.005, "shear_modulus_gpa": 50.136, "electronic_dielectric_constant": 4.337, "hse06_gap_between_levels_at_gamma_ev": 4.803, "failures": [], "structure_from_the_learned_potential": {"cubic_cell_side_angstrom": 11.026, "positions_angstrom": {"Al": [[8.679, 9.466, 4.251], [1.622, 1.795, 2.688], [3.758, 1.755, 0.712]], "O": [[0.2, 6.472, 1.142], [7.386, 10.289, 0.739], [9.683, 6.531, 5.775], [7.17, 10.326, 3.375], [10.415, 8.952, 4.431], [6.907, 2.406, 6.019], [3.544, 2.711, 6.401], [3.181, 0.253, 7.485], [7.614, 4.28, 8.293], [6.925, 0.75, 9.585], [2.699, 9.641, 2.338], [6.329, 9.072, 9.309], [3.293, 2.69, 2.543], [7.181, 7.287, 7.744], [3.976, 0.731, 10.029], [7.238, 4.917, 2.723], [8.913, 4.103, 5.385], [5.284, 0.947, 1.168], [9.306, 0.018, 4.736], [4.518, 4.241, 4.541], [1.799, 4.419, 4.145], [8.074, 0.415, 6.983], [1.395, 8.725, 7.841], [9.757, 5.47, 8.481], [8.832, 10.004, 9.384], [5.53, 8.413, 3.241], [9.801, 8.922, 7.267], [10.336, 10.869, 0.41], [1.455, 2.506, 8.662], [0.421, 0.248, 2.832], [4.95, 0.241, 4.619], [1.502, 9.589, 10.505], [5.123, 9.077, 0.888], [10.652, 7.975, 9.823], [8.571, 8.279, 2.821], [0.448, 0.077, 7.078], [7.538, 8.918, 5.485], [8.221, 2.192, 3.759], [0.458, 8.684, 1.668], [5.795, 2.43, 3.385], [5.125, 6.265, 10.022], [3.917, 8.659, 8.529], [0.326, 2.849, 2.266], [0.41, 3.721, 6.79], [8.935, 5.132, 0.589], [1.736, 6.128, 9.903], [4.803, 5.128, 1.405], [8.357, 1.608, 1.062], [5.843, 10.042, 6.929], [3.366, 6.677, 3.2], [3.121, 4.458, 8.48], [10.194, 5.286, 3.145], [3.629, 3.14, 10.641], [2.175, 0.992, 1.097], [6.92, 4.173, 10.677], [5.316, 3.001, 8.158], [10.828, 4.028, 10.254], [3.019, 7.405, 0.607], [10.749, 1.814, 5.477], [7.06, 7.225, 0.88], [8.679, 2.465, 9.743], [2.168, 4.801, 1.344], [0.769, 6.838, 4.401], [6.493, 5.09, 5.977], [10.446, 0.873, 9.193], [2.148, 1.202, 4.314], [4.581, 6.403, 7.259], [1.677, 9.446, 5.513], [9.256, 2.472, 7.373], [4.108, 8.741, 5.62], [1.017, 6.112, 6.859]], "Ta": [[2.996, 9.516, 7.062], [3.783, 8.226, 2.122], [3.186, 4.783, 3.016], [6.683, 5.355, 1.023], [8.907, 4.362, 9.862], [6.931, 8.824, 1.877], [0.97, 10.467, 1.181], [8.829, 0.661, 10.496], [1.043, 7.645, 10.92], [5.69, 9.635, 5.12], [8.761, 1.691, 5.536], [0.031, 1.871, 7.545], [5.387, 7.436, 8.604]], "Zr": [[0.444, 10.934, 4.845], [4.635, 4.471, 6.755], [3.456, 5.153, 10.676], [7.214, 2.229, 8.098], [10.856, 9.817, 8.836], [10.964, 4.946, 5.117], [6.957, 3.847, 4.384], [8.249, 5.667, 6.915], [5.53, 10.575, 10.485], [10.893, 4.447, 1.336], [6.968, 1.12, 2.376], [10.528, 7.308, 2.97], [7.75, 9.501, 7.66], [3.461, 2.166, 8.579], [4.004, 2.024, 4.536], [0.269, 7.912, 6.17], [0.983, 4.826, 8.401]]}}, "structure_relaxed_by_dft": {"cubic_cell_side_angstrom": 10.984, "positions_angstrom": {"Al": [[8.659, 9.434, 4.243], [1.615, 1.781, 2.684], [3.745, 1.765, 0.729]], "O": [[0.165, 6.443, 1.123], [7.375, 10.273, 0.74], [9.656, 6.516, 5.702], [7.126, 10.272, 3.373], [10.395, 8.935, 4.422], [6.845, 2.422, 5.983], [3.528, 2.723, 6.38], [3.19, 0.255, 7.447], [7.556, 4.29, 8.243], [6.892, 0.735, 9.534], [2.7, 9.629, 2.324], [6.363, 9.029, 9.316], [3.292, 2.667, 2.523], [7.172, 7.266, 7.73], [3.938, 0.726, 9.995], [7.173, 4.925, 2.685], [8.875, 4.081, 5.356], [5.271, 0.944, 1.156], [9.261, 0.037, 4.698], [4.51, 4.232, 4.513], [1.797, 4.372, 4.137], [7.999, 0.424, 6.931], [1.436, 8.691, 7.821], [9.723, 5.448, 8.413], [8.812, 9.965, 9.347], [5.524, 8.341, 3.233], [9.78, 8.887, 7.228], [10.276, 10.802, 0.429], [1.443, 2.506, 8.647], [0.414, 0.258, 2.826], [4.918, 0.195, 4.638], [1.494, 9.561, 10.455], [5.115, 9.041, 0.897], [10.599, 7.934, 9.774], [8.556, 8.252, 2.823], [0.429, 0.08, 7.05], [7.522, 8.863, 5.47], [8.17, 2.207, 3.725], [0.473, 8.642, 1.674], [5.756, 2.403, 3.376], [5.177, 6.224, 10.044], [3.924, 8.662, 8.6], [0.323, 2.83, 2.258], [0.408, 3.702, 6.76], [8.865, 5.124, 0.565], [1.725, 6.098, 9.866], [4.758, 5.098, 1.424], [8.345, 1.631, 1.06], [5.764, 9.891, 6.936], [3.337, 6.65, 3.194], [3.116, 4.463, 8.45], [10.156, 5.252, 3.123], [3.614, 3.136, 10.605], [2.168, 0.989, 1.088], [6.867, 4.101, 10.623], [5.286, 3.004, 8.144], [10.765, 4.005, 10.2], [3.011, 7.374, 0.597], [10.702, 1.822, 5.45], [7.078, 7.208, 0.844], [8.624, 2.457, 9.689], [2.141, 4.781, 1.336], [0.796, 6.81, 4.369], [6.452, 5.116, 5.944], [10.412, 0.884, 9.184], [2.14, 1.197, 4.308], [4.558, 6.419, 7.282], [1.703, 9.427, 5.503], [9.197, 2.479, 7.34], [4.084, 8.628, 5.568], [1.02, 6.084, 6.834]], "Ta": [[3.056, 9.459, 7.046], [3.768, 8.195, 2.121], [3.187, 4.757, 2.997], [6.638, 5.342, 0.965], [8.846, 4.353, 9.797], [6.924, 8.788, 1.86], [0.971, 10.428, 1.187], [8.797, 0.658, 10.457], [1.037, 7.616, 10.879], [5.67, 9.535, 5.083], [8.716, 1.714, 5.497], [0.015, 1.872, 7.523], [5.401, 7.426, 8.623]], "Zr": [[0.449, 10.893, 4.843], [4.605, 4.489, 6.744], [3.443, 5.142, 10.638], [7.156, 2.226, 8.065], [10.835, 9.774, 8.803], [10.944, 4.913, 5.076], [6.89, 3.861, 4.348], [8.228, 5.672, 6.859], [5.483, 10.534, 10.437], [10.844, 4.416, 1.312], [6.952, 1.113, 2.36], [10.483, 7.277, 2.96], [7.728, 9.461, 7.642], [3.438, 2.159, 8.549], [3.997, 1.993, 4.537], [0.306, 7.881, 6.142], [0.972, 4.806, 8.378]]}}, "run_times": ["melt and quench on the learned potential PET-MAD-S 1.6 (with VASP's single points, to correct its pressure), 6 runs (97 to 104 atoms): 5,026 to 9,504 s each on 4 vCPUs (AMD EPYC).", "r²SCAN+rVV10 relaxation in VASP, 6 runs (97 to 104 atoms): 320 to 1,723 s each on 16 vCPUs (AMD EPYC, Intel Xeon).", "r²SCAN response to a field in VASP, 4 runs (97 to 104 atoms): 1,457 to 2,438 s each on 16 vCPUs (AMD EPYC).", "r²SCAN+rVV10 force constants in VASP, 4 runs (97 to 104 atoms): 453 to 1,020 s each on 16 vCPUs (AMD EPYC, Intel Xeon).", "r²SCAN+rVV10 elastic constants in VASP, 6 runs (97 to 104 atoms): 924 to 1,767 s each on 16 vCPUs (AMD EPYC, Intel Xeon).", "HSE06 levels in VASP, 4 runs (97 to 104 atoms): 206 to 435 s each on 16 vCPUs (AMD EPYC).", "r²SCAN optical spectrum in VASP, 4 runs (97 to 104 atoms): 909 to 1,387 s each on 16 vCPUs (AMD EPYC, Intel Xeon)."]}